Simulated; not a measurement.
{"formula": "Ti6VS12", "space_group": "C2/m", "property": "band gap", "method": {"name": "HSE06, without phonons or spin–orbit coupling", "program": "dft", "known_error": "In our tests on 44 magnetic insulators of 3d metals, HSE06 missed the measured gap, mostly an edge of absorption, by 0.7 eV on average, and was usually too wide."}, "notes": ["HSE06 can open a false gap in a magnetic chalcogenide, pnictide or intermetallic compound of V, Cr, Fe, Co or Ni that is really a metal, or make a real gap far too wide: in one of our tests three times the measured one.", "The remaining notes are on the crystal's structure and ground state.", "Without a U, r²SCAN can turn an insulating sulfide or selenide with moments into a metal, as r²SCAN did GaV₄S₈ in our tests, though most such metals had no gap in HSE06 either.", "r²SCAN can give a metal moments that are too large, or that the real one lacks, and can choose the wrong order."], "structure": {"cell": {"a": 13.096, "b": 10.286, "c": 5.918, "beta": 116.81}, "sites": [["Ti", "4i", 0.2596, 0, 0.269], ["Ti", "8j", 0.2488, 0.3317, 0.2492], ["V", "2a", 0, 0, 0], ["S", "4i", 0.1277, 0, 0.4581], ["S", "4i", 0.3692, 0, 0.0314], ["S", "8j", 0.1265, 0.3317, 0.46], ["S", "8j", 0.1282, 0.165, 0.9648]], "relaxed_in": "r²SCAN", "starting_structure": "a guess, made by putting other elements into another crystal's structure, and relaxing or resizing it with learned potentials"}, "values": {"band_gap_eV": 0.33, "gap_type": null, "least_direct_gap_eV": null}, "ground_state": {"method": "r²SCAN", "program": "dft", "energy_above_hull_meV_per_atom": 2, "band_gap_eV": 0.0, "magnetic_order": "antiferromagnetic"}, "notes_on_the_results": {"notes": ["Whether the gap is direct is left open, since the calculated cell, of 38 atoms, is nearly 12 copies of a smaller one, whose bands it folds together."]}, "run_times": {"this_property": ["HSE06 single point with band energies, 2 runs (38 atoms, 18 k-points, spin-polarised): 84 s (bands at 5 k-points) and 91 s (bands at 11 k-points) on 32 vCPUs (AMD EPYC).", "PBEsol+U single point (38 atoms, 9 k-points, spin-polarised): 14 s on 4 vCPUs (AMD EPYC).", "HSE06 single point (38 atoms, 18 k-points, spin-polarised): 53 s on 32 vCPUs (AMD EPYC).", "Together these used 2.0 vCPU-hours."]}}